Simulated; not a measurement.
{"title": "Cu dissolved in Al₃Sc", "series": ["Cu in intermetallic compounds, on a host atom's site", "Guests in Al₃Sc, on the Al site", "Guests in Al₃Sc, on the Sc site"], "method": "Plane-wave PAW DFT in our DFT code, in a neutral periodic cell of the ideal crystal, of fixed size, at 0 K, with no zero-point energy or spin–orbit coupling. The learned potential PET-OMat-S 1.0 proposed starting structures, and gives none of the values. r²SCAN relaxed them with quicker settings: a 2×2×2 k-mesh, a smearing of 0.2 eV, coarser grids, larger cores for a host's late metals, and plane waves that fade out around 390 eV. r²SCAN's energies are single points at those structures, on a 6×6×6 mesh (interpolated from a coarser one) with that cutoff at 450 eV and a search for lower electronic and magnetic states, and are extrapolated from a smearing of 0.1 eV to none. PBEsol, RPBE and optB86b-vdW gave single points on the coarse mesh, with spin only where r²SCAN has moments and with those structures stretched to each one's own lattice, and take r²SCAN's correction for the mesh.", "definitions": "A solution energy is that of putting one guest atom in the crystal, and is positive where that costs energy. The guest comes from face-centred cubic Cu. A removed host atom goes to a reservoir at either of two limits. Each is where the host meets that pure element (face-centred cubic Al; hexagonal close-packed Sc) or, if that comes first, where the other element's vacancies cost nothing. Each method has its own limits, which are named as in r²SCAN. These are outer bounds, which ignore antisites, the host's other compounds and any that the guest would form. A relaxation volume is by how much the defect would swell a free crystal, from the cell's pressure. The strain energy is roughly what that swelling would take off the solution energy, and hasn't been taken off. A route's highest saddle includes the making of any vacancy, and so is its activation energy in equilibrium, along its easiest direction. Routes and sites that aren't listed aren't compared, and may be lower.", "known_errors": "These solution energies haven't been checked against measurements. In compounds, activation energies were on average 51% off the measured ones, and 9 of 10 were too high. That misses our mark for the values. In tests, a final mesh 1.6 times as dense moved 9 solution energies by 0.03 eV on average (0.9% of their size, and 0.06 eV at most). Cells of twice the size moved 15 solution energies by 0.05 eV on average (1.4% of their size, and 0.19 eV at most). VASP in our DFT code's place moved 9 solution energies by 0.01 eV on average (0.3% of their size, and 0.03 eV at most).", "host": {"name": "Al₃Sc", "structure": "Cu₃Au type", "space_group": "Pm-3m (221)", "r²SCAN lattice constants, Å": [4.087, 4.087, 4.087], "r²SCAN bulk modulus, GPa": 94, "supercell": "108 sites, at least 12.26 Å from their images", "formation energy, eV per atom": {"r²SCAN": -0.49, "PBEsol": -0.47, "RPBE": -0.44, "optB86b-vdW": -0.48}, "r²SCAN mean Bader charges, e": {"Al": -0.42, "Sc": 1.26}, "r²SCAN chemical potentials, in eV from the pure elements'": {"Al-rich": {"Al": 0.0, "Sc": -1.96}, "Sc-rich": {"Al": -0.65, "Sc": 0.0}}}, "sites": {"on the Al site": {"solution energy, eV": {"against pure Al": {"r²SCAN": 0.08, "PBEsol": 0.08, "RPBE": -0.01, "optB86b-vdW": 0.05}, "Al-rich": {"r²SCAN": 0.08, "PBEsol": 0.08, "RPBE": -0.01, "optB86b-vdW": 0.05}, "Sc-rich": {"r²SCAN": -0.57, "PBEsol": -0.55, "RPBE": -0.59, "optB86b-vdW": -0.59}}, "agreement": "r²SCAN, PBEsol, RPBE and optB86b-vdW put its value against pure Al from -0.01 to 0.08 eV, a spread of 112% of r²SCAN's value, and differ on its sign.", "in r²SCAN": {"guest's nearest atoms' distances, Å": {"Al": [2.82, 2.82, 2.82, 2.82, 2.82, 2.82, 2.82, 2.82], "Sc": [2.92, 2.92, 2.92, 2.92]}, "guest's Bader charge, e": -0.93, "guest's Bader volume, Å³": 18.6, "guest's moment, μB": 0.0, "relaxation volume, Å³": -3.6, "those distances in the perfect crystal, Å": {"Al": [2.89, 2.89, 2.89, 2.89, 2.89, 2.89, 2.89, 2.89], "Sc": [2.89, 2.89, 2.89, 2.89]}, "guest's distance from the site, Å": 0.0, "largest move of a host atom, Å": 0.07, "strain energy of the fixed cell, eV": 0.0, "atoms around the guest (x y z from it, Å)": "Al 0.00 1.99 1.99; Al 2.00 0.00 1.99; Al -2.00 0.00 1.99; Al 0.00 1.99 -1.99; Al 0.00 -2.00 1.99; Al 2.00 0.00 -1.99; Al -2.00 0.00 -1.99; Al 0.00 -2.00 -1.99; Sc 2.06 2.06 0.00; Sc -2.06 2.06 0.00; Sc -2.06 -2.06 0.00; Sc 2.06 -2.06 0.00"}}, "on the Sc site": {"solution energy, eV": {"against pure Sc": {"r²SCAN": 2.76, "PBEsol": 2.63, "RPBE": 2.33, "optB86b-vdW": 2.59}, "Al-rich": {"r²SCAN": 0.8, "PBEsol": 0.74, "RPBE": 0.59, "optB86b-vdW": 0.68}, "Sc-rich": {"r²SCAN": 2.76, "PBEsol": 2.63, "RPBE": 2.33, "optB86b-vdW": 2.59}}, "agreement": "r²SCAN, PBEsol, RPBE and optB86b-vdW put its value against pure Sc from 2.33 to 2.76 eV, a spread of 16% of r²SCAN's value.", "in r²SCAN": {"guest's nearest atoms' distances, Å": {"Al": [2.57, 2.57, 2.57, 2.57, 2.83, 2.83, 2.84, 2.84, 3.14, 3.14, 3.14, 3.14]}, "guest's Bader charge, e": -0.92, "guest's Bader volume, Å³": 17.9, "guest's moment, μB": 0.0, "relaxation volume, Å³": -4.5, "those distances in the perfect crystal, Å": {"Al": [2.89, 2.89, 2.89, 2.89, 2.89, 2.89, 2.89, 2.89, 2.89, 2.89, 2.89, 2.89]}, "guest's distance from the site, Å": 0.45, "largest move of a host atom, Å": 0.09, "strain energy of the fixed cell, eV": 0.0, "atoms around the guest (x y z from it, Å)": "Al -2.03 0.00 1.57; Al 0.00 2.03 1.57; Al 0.00 -2.04 1.57; Al 2.04 0.00 1.57; Al -1.98 1.98 -0.46; Al -1.98 -1.98 -0.46; Al 1.98 1.98 -0.46; Al 1.98 -1.98 -0.46; Al -1.97 0.00 -2.44; Al 0.00 1.97 -2.44; Al 0.00 -1.98 -2.44; Al 1.98 0.00 -2.44"}}}, "compared": {"Al-rich": {"lowest of these sites": {"r²SCAN": "Al site", "PBEsol": "Al site", "RPBE": "Al site", "optB86b-vdW": "Al site"}, "each route's highest saddle over the guest on its lowest site, eV": {"by Al vacancies": {"r²SCAN": 2.74, "PBEsol": 2.76, "RPBE": 2.42, "optB86b-vdW": 2.58}}}, "Sc-rich": {"lowest of these sites": {"r²SCAN": "Al site", "PBEsol": "Al site", "RPBE": "Al site", "optB86b-vdW": "Al site"}, "each route's highest saddle over the guest on its lowest site, eV": {"by Al vacancies": {"r²SCAN": 2.08, "PBEsol": 2.13, "RPBE": 1.83, "optB86b-vdW": 1.94}}}}, "run_times": ["r²SCAN relaxation of the perfect supercell, in our DFT code (108 atoms): 33 s on 16 vCPUs (AMD EPYC).", "r²SCAN single points at the full cutoff, on the fine mesh with a search for lower electronic states, and on the coarse mesh, in our DFT code, 3 runs (108 atoms): 340 to 458 s each on 16 vCPUs (AMD EPYC).", "single points in PBEsol, RPBE, optB86b-vdW, in our DFT code, 3 runs (108 atoms): 67 to 71 s each on 8 vCPUs (AMD EPYC).", "relaxations of a reference crystal or molecule in each functional, in our DFT code, 8 runs (1 to 4 atoms): 5 to 20 s each on 8 vCPUs (AMD EPYC).", "a search for single sites' forms with the learned potential PET-OMat-S 1.0, which only proposes structures, 2 runs (108 atoms): 45 to 58 s each on 4 vCPUs (AMD EPYC).", "r²SCAN relaxations of one site, in our DFT code, 2 runs (108 atoms): 47 to 48 s each on 8 vCPUs (AMD EPYC)."]}